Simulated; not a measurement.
{"formula": "Ag3Cr(NH3)6(CN)6·2H2O", "space_group": "P-1", "property": "band gap and magnetic moments under pressure", "method": {"name": "r²SCAN+rVV10, from cells of slightly less and more volume with the shape and atoms relaxed, at 0 K", "program": "dft", "known_error": "In our tests of r²SCAN on nine mostly stiff crystals without moments, the gap's dE/d ln V was on average 1.0 eV from the measured one and its dE/dP 7 meV per GPa, though a soft crystal's error per GPa can be many times that, and those tests say nothing of a magnet's slopes."}, "notes": ["Its molecules, chains or layers are only weakly bound to one another, so the modulus, and any slope per GPa, is rough.", "The remaining notes are on the crystal's structure and ground state.", "Without a U, the gap in r²SCAN+rVV10 of a compound with moments on an open d shell can be several times too narrow.", "r²SCAN+rVV10 can choose the wrong magnetic order, or give one to a crystal that really has none."], "caution": "Some of these results are doubtful; see the notes after them.", "values": {"gap_slope_with_pressure_meV_per_GPa": null, "gap_slope_with_log_volume_eV": null, "least_direct_gap_slope_with_log_volume_eV": null, "log_moment_slope_with_log_volume": 0.02, "hydrostatic_bulk_modulus_GPa": 19.0}, "structure": {"cell": {"a": 6.945, "b": 7.824, "c": 8.831, "alpha": 88.46, "beta": 88.83, "gamma": 74.87}, "sites": [["Ag", "1a", 0, 0, 0], ["Ag", "2i", 0.4431, 0.8051, 0.9742], ["Cr", "1g", 0, 0.5, 0.5], ["C", "2i", 0.0883, 0.2167, 0.0622], ["C", "2i", 0.3846, 0.9349, 0.7686], ["C", "2i", 0.4654, 0.6737, 0.1798], ["O", "2i", 0.1551, 0.9798, 0.3758], ["N", "2i", 0.0138, 0.3514, 0.7007], ["N", "2i", 0.1487, 0.334, 0.1005], ["N", "2i", 0.1453, 0.6677, 0.6002], ["N", "2i", 0.2721, 0.3415, 0.429], ["N", "2i", 0.3458, 0.0041, 0.6508], ["N", "2i", 0.4765, 0.605, 0.299], ["H", "2i", 0.0627, 0.5726, 0.2137], ["H", "2i", 0.0516, 0.7879, 0.6276], ["H", "2i", 0.0433, 0.7555, 0.3105], ["H", "2i", 0.1563, 0.3016, 0.7369], ["H", "2i", 0.2507, 0.6937, 0.5277], ["H", "2i", 0.2576, 0.2889, 0.3267], ["H", "2i", 0.2199, 0.9883, 0.4721], ["H", "2i", 0.2194, 0.6135, 0.6954], ["H", "2i", 0.3342, 0.2393, 0.5015], ["H", "2i", 0.2643, 0.9555, 0.3032], ["H", "2i", 0.3724, 0.4153, 0.4106]], "relaxed_in": "r²SCAN+rVV10", "starting_structure": "a calculated one from the Materials Cloud three-dimensional crystals database, as copied in the data set Massive Atomic Diversity"}, "ground_state": {"method": "r²SCAN+rVV10", "program": "dft", "energy_above_hull_meV_per_atom": 151, "band_gap_eV": 3.22, "magnetic_order": "ferromagnetic", "kind_of_order_is_decided_in_this_method": false}, "notes_on_the_results": {"notes": ["With 2% less and more volume (steps of 0.02 in ln V), and the shape and atoms relaxed, in the same magnetic order, the pressure changes by +0.41 and −0.35 GPa, which is a bulk modulus of 19.0 GPa. Each 1% of volume changes a by 0.32%, b by 0.22% and c by 0.51%, and the angles too.", "The r²SCAN+rVV10 gap changes by −34 meV when squeezed and by +15 meV when stretched. Those make no single slope. The squeezed side alone gives a dE/d ln V of 1.69 eV and the stretched side 0.73, and neither counts as a result.", "The least direct gap changes by −29 meV when squeezed and by +1 meV when stretched. Those make no single slope. The squeezed side alone gives a dE/d ln V of 1.44 eV and the stretched side 0.03, and neither counts as a result.", "The integral of the spin density's size, which is 0.07 μB per atom, changes by −0.05% when squeezed and by +0.04% when stretched, so d ln m/d ln V is 0.02. The net moment doesn't change.", "The remaining notes are on the crystal's structure and ground state.", "The crystal's relaxation moved far from the starting structure.", "The magnetic order is undecided, since the lowest states are too close to rank with confidence."]}, "run_times": {"this_property": ["r²SCAN+rVV10 relaxation in a fixed cell, 11 runs (46 atoms, 90 k-points, spin-polarised): from 45 s (1 step) to 2.0 min (7 steps) on 16 vCPUs (AMD EPYC), summing to 15 min.", "r²SCAN+rVV10 single point with band energies, 3 runs (46 atoms, 90 k-points, spin-polarised): from 38 s (bands at 47 k-points) to 45 s (bands at 46 k-points) on 16 vCPUs (AMD EPYC), summing to 2.1 min.", "Together these used 4.7 vCPU-hours."]}}